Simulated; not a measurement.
{"formula": "In2MoO6", "space_group": "P4_2/mnm", "property": "point defect", "of": {"defect": "In on Mo's site"}, "method": {"name": "DD-RSH-CAM supercell at one k-point, with the atoms held where r²SCAN left them after a search in PBEsol, and corrected for its size", "program": "VASP 6.6.1, with our DFT code for the band gap and the permittivities, and pydefect 0.10.1 for the correction"}, "notes": ["Charges from +1 to −3 were calculated, in a supercell of 72 atoms whose images lie 9.6 Å apart. There, at one mean-value k-point, away from Γ, VASP relaxed 19 defect structures with PBEsol, and then, with r²SCAN, the best at each charge that the defect held. A relaxation stops, often at its first step in the second functional, once it is predicted to gain under 4 meV more in the first or 8 meV in the second, and that gain is counted. One that runs out of steps may have up to 50 meV left. The size correction (after Kumagai and Oba) uses a static permittivity of 38 to 40 by axis.", "VASP then ran DD-RSH-CAM on six of the defect's structures and on the perfect cell, with the atoms held. Those are the states that were stable in r²SCAN or might become so, and the hybrid hasn't tested any other charge. The valence-band top is the perfect cell's highest level, moved by r²SCAN's step from its k-point to the true top, and the gap of 3.1 eV is DD-RSH-CAM's by our DFT code. DD-RSH-CAM's share of exact exchange falls from 100% at short range to 17% at long range, which is the inverse of the crystal's electronic permittivity, and is half way between at 0.3 Å. Where a band edge is made of d levels whose shell isn't full, DD-RSH-CAM's gap can be far too wide: by 1 to 3 eV in the monoxides from MnO to NiO (Liu et al., 2020, J. Phys.: Condens. Matter 32, 015502). In our tests it is 0.7 eV too wide in TiO₂, whose shell is empty, and in LiCoO₂, whose cobalt has no moment, it is 6.5 eV where HSE06 gives 4.2.", "Each charge's spin was chosen at a k-point that splits degenerate levels, and in PBEsol unless another came close there, so a higher one may be the true one. Only the nearest neighbours are listed, so longer bonds may be left out.", "The remaining notes are on the crystal's structure and ground state.", "The gap in r²SCAN is typically 20 to 30% too narrow, by our tests."], "caution": "Some of these results are doubtful; see the notes after them.", "structure": {"cell": {"a": 4.815, "c": 9.549}, "sites": [["In", "4e", 0, 0, 0.3354], ["Mo", "2a", 0, 0, 0], ["O", "4f", 0.2827, 0.2827, 0], ["O", "8j", 0.3118, 0.3118, 0.3505]], "relaxed_in": "r²SCAN", "starting_structure": "a calculated one from the Alexandria database"}, "values": {"host_band_gap_eV": 3.11, "stable_charges": null, "transition_levels": [{"charges": "0/-2", "above_valence_band_eV": null, "below_conduction_band_eV": null}, {"charges": "-2/-3", "above_valence_band_eV": 2.29, "below_conduction_band_eV": 0.82}]}, "ground_state": {"method": "r²SCAN", "program": "our DFT code", "energy_above_hull_meV_per_atom": 79, "magnetic_order": "none"}, "notes_on_the_results": {"notes": ["A charge of +1 isn't counted, since its last carriers are probably the band's own, which only so small a cell holds near the defect.", "At a charge of −1 it was run only without spin, between two states that have spin. So a lower state there may have been missed, and the level that skips it isn't settled.", "As the Fermi level rises through the gap, the defect's charge seems to go from +1 to 0, then −2, then −3. (+1/0) isn't settled, and came out 0.08 eV above the valence-band top and 3.03 eV below the conduction-band bottom. (0/−2) isn't settled, and came out 1.69 eV above the valence-band top and 1.42 eV below the conduction-band bottom. It takes more than one electron at once, but there the charge −1 lies 0.01 eV higher, so near that a negative U isn't shown. (−2/−3) lies 2.29 eV above the valence-band top and 0.82 eV below the conduction-band bottom.", "Counting from the valence-band top, the study from r²SCAN's energies, in HSE06's gap of 2.3 eV, has (0/−1) at 0.97 eV; (−1/−2) at 0.99 eV; (−2/−3) at 1.38 eV. That puts (0/−1) 1.34 eV, (−1/−2) 1.32 eV and (−2/−3) 0.93 eV below HSE06's conduction-band bottom.", "At a charge of −3, it has 6 O at 2.09 to 2.14 Å, where Mo had 6 O at 1.92 Å. At a charge of −2, with one unpaired electron and 82% of the atoms' spin on one O, it has 6 O at 2.06 to 2.17 Å, where Mo had 6 O at 1.92 Å. At a charge of 0, with one unpaired electron and 83% of the atoms' spin on one O, it has 6 O at 2.01 to 2.41 Å, where Mo had 6 O at 1.92 Å, and lies 0.6 Å off the site, and one O atom has moved 0.9 Å off its site, and two O have formed a bond of 1.44 Å. At a charge of +1, with four unpaired electrons and 84% of the atoms' spin on four O, it has 6 O at 2.10 to 2.13 Å, where Mo had 6 O at 1.92 Å.", "At a charge of +1, DD-RSH-CAM leaves a force of 2.6 eV/Å, net of any in the perfect cell, on an atom, so that state might gain up to some tenths of an eV by relaxing."], "on_the_method": {"known_error": "This sort of defect wasn't checked systematically, but donors' levels deeper than 0.1 eV were 0.4 eV from measured ones on average, and anion vacancies' 0.2 eV."}}, "run_times": {"this_property": ["Our DFT code, r²SCAN DFPT permittivity and Born charges with their ground state (18 atoms, 100 k-points, further k-points of its own for the field's response): 36 s on 16 vCPUs (AMD EPYC).", "Our DFT code, RPA@r²SCAN dielectric matrix at one q-point with its ground state (18 atoms, 4 k-points, 923 empty bands, 150 eV screening cutoff): 24 s on 16 vCPUs (AMD EPYC).", "Our DFT code, DD-RSH-CAM single point (18 atoms, 64 k-points): 58 s on 16 vCPUs (AMD EPYC).", "Our DFT code, r²SCAN single point (18 atoms, 75 k-points): 8 s on 4 vCPUs (Intel Xeon 6975P-C).", "Our DFT code, HSE06 single point (18 atoms, 64 k-points): 39 s on 16 vCPUs (AMD EPYC).", "Our DFT code, r²SCAN single point with band energies (18 atoms, 108 k-points, bands at 4 k-points): 12 s on 4 vCPUs (AMD EPYC).", "Our DFT code, r²SCAN DFPT Γ-point phonons, permittivity and Born charges with their ground state (18 atoms, 100 k-points, further k-points of its own for the field's response): 76 s on 16 vCPUs (AMD EPYC).", "pydefect, finite-size charge corrections, 32 runs: 2 to 5 s each on 4 vCPUs, summing to 88 s.", "Its runs, timed or not, include those on the perfect crystal, and the semilocal search for the defect's structures."]}}